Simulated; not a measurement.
{"formula": "C6H14O5", "space_group": "P2_1", "property": "Bader charges", "method": {"name": "r²SCAN+rVV10, with Bader's analysis of the density", "program": "our DFT code", "known_error": "In our tests on over 100 crystals, our DFT code's and VASP's mean charges of an element differed by 0.01 e in the median, and by about 0.3 e at most, in perchlorates, where our DFT code's match a calculation with all the electrons."}, "notes": ["Sites are numbered by element in the order of the structure's list, and are given only where an element's atoms differ by 0.05 e or more.", "A Bader charge is not an oxidation state: in a salt it's usually smaller, and in an alloy it also counts how the atoms share the space.", "Our own script averages the atoms' charges, and gives any maximum of the density on a bond between two like atoms of a non-metal or metalloid to those atoms.", "The remaining notes are on the crystal's structure and ground state.", "In a crystal of molecules, the gap in r²SCAN+rVV10 was typically 35 to 45% narrower than by G₀W₀ in our tests."], "structure": {"cell": {"a": 4.74, "b": 4.731, "c": 16.775, "beta": 94.01}, "sites": [["C", "2a", 0.0802, 0, 0.1321], ["C", "2a", 0.121, 0.8763, 0.2803], ["C", "2a", 0.1621, 0.7742, 0.4282], ["C", "2a", 0.2443, 0.0499, 0.0589], ["C", "2a", 0.2782, 0.9489, 0.2067], ["C", "2a", 0.322, 0.8247, 0.3541], ["H", "2a", -0.0191, 0.0535, 0.2931], ["H", "2a", -0.0061, 0.3719, 0.1804], ["H", "2a", 0.0575, 0.3158, 0.8775], ["H", "2a", 0.0173, 0.9516, 0.4364], ["H", "2a", 0.0352, 0.5813, 0.4214], ["H", "2a", 0.1002, 0.0776, 0.006], ["H", "2a", 0.2063, 0.1233, 0.706], ["H", "2a", 0.3772, 0.2379, 0.0669], ["H", "2a", 0.3808, 0.8691, 0.0485], ["H", "2a", 0.4173, 0.7707, 0.1942], ["H", "2a", 0.4532, 0.9157, 0.5067], ["H", "2a", 0.3939, 0.7002, 0.8074], ["H", "2a", 0.4076, 0.4524, 0.3061], ["H", "2a", 0.4592, 1.0089, 0.3646], ["O", "2a", 0.0391, 0.1287, 0.7384], ["O", "2a", 0.103, 0.7353, 0.8558], ["O", "2a", 0.3499, 0.7369, 0.4974], ["O", "2a", 0.4398, 0.1954, 0.2252], ["O", "2a", 0.4951, 0.0903, 0.6582]], "relaxed_in": "r²SCAN+rVV10", "starting_structure": "a measured one from the Crystallography Open Database"}, "values": {"mean_charges_e": {"C": 0.42, "H": 0.25, "O": -1.2}, "charges_of_unlike_sites_e": {"C1": 0.51, "C2": 0.53, "C3": 0.5, "C4": -0.03, "C5": 0.53, "C6": 0.49, "H1": 0.03, "H2": 0.62, "H3": 0.03, "H4": 0.04, "H5": 0.04, "H6": 0.03, "H7": 0.64, "H8": 0.02, "H9": 0.01, "H10": 0.03, "H11": 0.63, "H12": 0.64, "H13": 0.62, "H14": 0.05}, "mean_basin_volumes_Å3": {"C": 6.9, "H": 5.0, "O": 14.9}}, "ground_state": {"method": "r²SCAN+rVV10", "program": "our DFT code", "energy_above_hull_meV_per_atom": 156, "magnetic_order": "none"}, "notes_on_the_results": {"notes": ["The remaining notes are on the crystal's structure and ground state.", "Its volume ends 6% smaller than in the measured structure from which it began. The calculation leaves out thermal and zero-point expansion.", "Another structure of this formula, a measured one (COD 2014866) in space group C2, made of separate C₆H₁₂O₄ and H₂O groups, lies 33 meV per atom below the crystal."]}, "run_times": {"this_property": ["Our DFT code, r²SCAN+rVV10 single point with Bader charges (50 atoms, 112 k-points): 38 s on 16 vCPUs (Intel Xeon)."]}}